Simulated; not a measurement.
{"formula": "HgBeS2", "space_group": "Pna2_1", "property": "point defect", "of": {"defect": "interstitial Be"}, "method": {"name": "r²SCAN supercell at one k-point, searched from several starting structures in PBEsol, corrected for its size, and set against HSE06's band edges", "program": "VASP 6.6.1, with our DFT code for the band edges and the permittivity, and pydefect 0.10.1 for the correction"}, "notes": ["Charges from +2 to 0 were calculated, in a supercell of 64 atoms whose images lie 11.8 Å apart. There, at one mean-value k-point, away from Γ, VASP relaxed seven defect structures with PBEsol, and then, with r²SCAN, the best at each charge that the defect held. A relaxation stops, often at its first step in the second functional, once it is predicted to gain under 4 meV more in the first or 8 meV in the second, and that gain is counted. One that runs out of steps may have up to 50 meV left. The size correction (after Kumagai and Oba) uses a static permittivity of 12.7 to 13.5 by axis.", "Only its likeliest places were calculated, so a lower one may have been missed. Only the nearest neighbours are listed, so longer bonds may be left out. HSE06 often makes so wide a gap too narrow, by a few tenths of an eV or, in the widest, by over 2 eV, so levels may lie further from one edge or both than is given, and one just inside the true gap may be missed. The edges' error also passes into the formation energies of charged states, and of those with a shallow or localised carrier.", "The remaining notes are on the crystal's structure and ground state.", "The gap in r²SCAN is typically 20 to 30% too narrow, by our tests."], "caution": "Some of these results are doubtful; see the notes after them.", "structure": {"cell": {"a": 6.446, "b": 7.65, "c": 6.249}, "sites": [["Hg", "4a", 0.0867, 0.1249, 0], ["Be", "4a", 0.0701, 0.6254, 0.0065], ["S", "4a", 0.0507, 0.5936, 0.6683], ["S", "4a", 0.1122, 0.1553, 0.5956]], "relaxed_in": "r²SCAN", "starting_structure": "a calculated one from the Alexandria database"}, "values": {"host_band_gap_eV": 2.58, "stable_charges": null, "transition_levels": [{"charges": "+2/+1", "above_valence_band_eV": null, "below_conduction_band_eV": null}, {"charges": "+1/0", "above_valence_band_eV": null, "below_conduction_band_eV": null}], "formation_energy_with_fermi_level_at_valence_band_top_eV": {"+2": -0.51, "+1": null, "0": 3.36}, "formation_energy_with_fermi_level_in_mid_gap_eV": null, "growth_for_these_energies": {"favours_the_defect": "most", "chemical_potentials_from_elements_at_0_K_eV": {"Be": -1.96}, "in_equilibrium_with": ["the phases into which the crystal would decompose, in its place", "elemental Hg", "solid BeS from the Materials Project", "solid HgS from the Materials Project"]}, "opposite_growth": {"chemical_potentials_from_elements_at_0_K_eV": {"Be": -2.44}, "in_equilibrium_with": ["the phases into which the crystal would decompose, in its place", "elemental S", "solid BeS from the Materials Project"], "adds_to_formation_energy_eV": 0.48}, "unpaired_electrons": {"+2": 0, "+1": 1, "0": 0}}, "ground_state": {"method": "r²SCAN", "program": "our DFT code", "energy_above_hull_meV_per_atom": 44, "magnetic_order": "none"}, "notes_on_the_results": {"notes": ["Aligned by the mean electrostatic potential, HSE06's valence-band top lies 0.40 eV below r²SCAN's, and its conduction-band bottom 0.19 eV above r²SCAN's, whose gap is 1.99 eV with the supercell's settings. These values leave out spin–orbit coupling, which hardly changes the ground state's gap. Unless it is said below, a deep level stays put while those edges move, so its depth changes by that edge's shift.", "The charges' crossing (+2/0) lies 1.93 eV above the valence-band top.", "At a charge of +2, it has 3 S at 2.01 to 2.04 Å, and one Hg atom has moved 0.9 Å away from it. At a charge of 0, it has 3 S at 2.14 Å and 1 Hg at 2.23 Å. At a charge of +1 the defect has the localised electron. 32% of its orbital is on one Hg, with 46% in all on four S and 7% on one Be nearby. The Hg's 2 bonds to S, of 2.32 to 2.38 Å, lengthen by between 0.17 and 0.21 Å. The angle between those two bonds closes from 150° to 134°.", "These energies put the crystal 44 meV per atom above its competing phases of other formulas, so it is taken as level with them, which narrows the chemical potentials' range or fixes them. From its element at 0 K, whatever else that would form, it costs 1.96 eV less.", "The following capture's numbers are only for information, and aren't settled, since the energy of one of its two charges isn't. At a charge of +1 the defect can capture a hole from the valence-band top, which frees 1.76 eV. The atoms then move, by 5.8 amu^½ Å in mass-weighted distance, and give 0.81 eV to phonons, so the emission peaks at 0.95 eV. Of that relaxation, 0.18 eV is the correction for the cell's size, mostly for the ions' polarisation beyond it. The motion and its forces are only those within the cell. By the forces that set off that motion, the phonons' mean energy is 39 meV, and so the Huang–Rhys factor is 21. That makes the band 0.42 eV wide at half its height in the cold, and 0.52 eV at 300 K. The two states' parabolas cross 0.28 eV up, which is the classical barrier to capture without light. Any error in HSE06's gap passes into these energies.", "No run was made at a negative charge, since the search stops where PBEsol shows no level of the defect's own for more electrons, so such a state isn't ruled out.", "At a charge of +1 the electron is loosely trapped. In our tests such ones came out up to 1.1 eV deeper than in HSE06, so that charge's energy and levels aren't settled. That charge may be the lowest in mid-gap, so the energy there isn't settled.", "These numbers aren't settled, and are only for information. The charges that came out stable are +2, +1 and 0. With the Fermi level at the valence-band top, the formation energy came out at 1.25 eV at a charge of +1. A localised carrier's energy is from an orbital of the distorted cell without it, and moves with its band edge from r²SCAN to HSE06. Counted from the valence-band top, the runs put the level (+2/+1) at 1.75 eV and the level (+1/0) at 2.11 eV. In mid-gap the formation energy came out at 2.07 eV.", "With the Fermi level less than 0.26 eV above the valence-band top its energy is below zero, so it would form until it had pushed the Fermi level back."], "on_the_method": {"known_error": "This sort of defect wasn't checked systematically, but donors' levels deeper than 0.1 eV were 0.4 eV from measured ones on average, and anion vacancies' 0.6 eV; formation energies were 0.5 eV off for Schottky and Frenkel pairs, nearly all in halides, and a like calculation of neutral oxygen vacancies was 0.8 eV off."}}, "run_times": {"this_property": ["Our DFT code, r²SCAN single point (16 atoms, 36 k-points): 13 s on 4 vCPUs (AMD EPYC).", "Our DFT code, HSE06 single point (16 atoms, 36 k-points): 59 s on 16 vCPUs (AMD EPYC).", "Our DFT code, r²SCAN single point with band energies (16 atoms, 64 k-points, bands at 4 k-points): 16 s on 4 vCPUs (AMD EPYC).", "Our DFT code, r²SCAN DFPT Γ-point phonons, permittivity and Born charges with their ground state (16 atoms, 54 k-points, further k-points of its own for the field's response): 54 s on 16 vCPUs (AMD EPYC).", "pydefect, finite-size charge corrections, 11 runs: 2 to 3 s each on 4 vCPUs (AMD EPYC), summing to 23 s.", "Its runs, timed or not, include those on the perfect crystal, and any on an element, but not those behind its hull of competing phases."]}}